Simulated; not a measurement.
{"formula": "Ac2O3", "space_group": "P-3m1", "property": "refractive index and optical absorption", "method": {"name": "r²SCAN by independent particles, moved to HSE06's gap, without excitons, local fields, phonons or spin–orbit coupling", "program": "dft", "known_error": "In our tests on 54 crystals with direct gaps over 1.2 eV, it missed the refractive index measured below the gap by 3% on average, while Abbe numbers were about a quarter too high, and absorption near the edge was often only half the measured."}, "notes": ["The remaining notes are on the crystal's structure and ground state.", "The gap in r²SCAN is typically 20 to 30% too narrow, by our tests.", "With spin–orbit coupling a gap in r²SCAN is usually too narrow, so it needn't be nearer the real one than the gap without."], "values": {"refractive_index_at_long_wavelengths": 2.01, "electronic_permittivity": 4.02, "refractive_index_at_589_nm": 2.04, "refractive_index_at_589_nm_by_polarisation": {"across c": 2.04, "along c": 2.05}, "birefringence_at_long_wavelengths": 0.009, "birefringence_at_589_nm": 0.01, "abbe_number": 40, "onset_of_direct_absorption_at_1_per_μm_eV": 5.3, "onset_above_band_gap_eV": 0.36, "onset_of_direct_absorption_at_10_per_μm_eV": 5.58, "direct_absorption_at_589_nm_per_μm": 0, "efficiency_of_an_ideal_solar_cell_0.5_μm_thick_by_direct_absorption_percent": 0.0}, "structure": {"cell": {"a": 4.095, "c": 6.315}, "sites": [["Ac", "2d", "1/3", "2/3", 0.2453], ["O", "1a", 0, 0, 0], ["O", "2d", "1/3", "2/3", 0.6445]], "relaxed_in": "r²SCAN", "starting_structure": "a measured one from the Crystallography Open Database"}, "ground_state": {"method": "r²SCAN", "program": "dft", "energy_above_hull_meV_per_atom": 0, "magnetic_order": "none"}, "notes_on_the_results": {"notes": ["Every transition is moved up by 0.88 eV, which makes the least direct gap 5.21 eV, as in HSE06. The band gap in HSE06 is 4.94 eV, and without phonons nothing is absorbed between the two.", "The transition across r²SCAN's least direct gap, at K, is weak: its Kane energy 2|p|²/m is 0.11 eV, as a mean over polarisations (0.00 across c and 0.32 along c). The first transition at that point whose mean Kane energy is 1 eV or more lies 1.73 eV higher.", "Some polarisation reaches 1 per μm at 5.23 eV, and at 5.45 eV all of them do, a spread of 0.21 eV. By axis, it is first reached at 5.45 eV across c and 5.23 eV along c.", "Up to 12 eV, the mean ε₂, smoothed, has peaks of 7.0 at 8.6 eV and 5.3 at 10.2 eV.", "Spin–orbit coupling, which is left out, narrows the band gap by 0.14 eV, but hardly changes the least direct one.", "The onsets share the error of HSE06's gap. In our tests on crystals other than halides to which it gave 4 to 6 eV, HSE06 missed 14 measured band gaps by 0.4 eV on average, nearly always too narrow, and 28 edges of absorption by as much, either way."]}, "run_times": {"this_property": ["HSE06 single point with band energies (5 atoms, 75 k-points, bands at 6 k-points): 2.1 min on 16 vCPUs (AMD EPYC).", "r²SCAN single point with independent-particle optics, 2 runs (5 atoms, 240 k-points): 8 s (1 k-point for the optics, 35 empty bands) and 4.0 min (43 empty bands) on 4 vCPUs (AMD EPYC).", "Together these used 51 vCPU-minutes."]}}